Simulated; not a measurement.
{"formula": "U2Co6Al19", "space_group": "C2/m", "property": "Bader charges", "method": {"name": "r²SCAN, with Bader's analysis of the density", "program": "our DFT code", "known_error": "In our tests on over 100 crystals, our DFT code's and VASP's mean charges of an element differed by 0.01 e in the median, and by about 0.3 e at most, in perchlorates, where our DFT code's match a calculation with all the electrons."}, "notes": ["Sites are numbered by element in the order of the structure's list, and are given only where an element's atoms differ by 0.05 e or more.", "A Bader charge is not an oxidation state: in a salt it's usually smaller, and in an alloy it also counts how the atoms share the space.", "Our own script averages the atoms' charges, and gives any maximum of the density on a bond between two like atoms of a non-metal or metalloid to those atoms.", "Electrons between the atoms, as in an electride, count as an atom's unless the density has a maximum there.", "The values leave out spin–orbit coupling.", "The remaining notes are on the crystal's structure and ground state.", "A partly filled 5f shell has several states in r²SCAN, and a calculation can end in one that is up to 0.1 eV per atom above the lowest, with another gap and another ranking of the magnetic orders. In our tests, r²SCAN's volumes for metals with moments on uranium ran from 4% too small to 7% too large.", "DFT can miss strong correlation in the 5f bands of uranium, so the real states at the Fermi level may be quite different.", "r²SCAN can give a metal moments that are too large, or that the real one lacks, and can choose the wrong order."], "caution": "The crystal's structure or ground state is in some doubt; see the notes after the results.", "values": {"mean_charges_e": {"U": 0.96, "Co": -4.21, "Al": 1.23}, "charges_of_unlike_sites_e": {"Co1": -3.61, "Co2": -3.56, "Co3": -4.22, "Co4": -4.83, "Al1": 1.55, "Al2": 1.19, "Al3": 1.1, "Al4": 1.51, "Al5": 1.66, "Al6": 1.64, "Al7": 1.13, "Al8": 1.09, "Al9": 0.8, "Al10": 0.8, "Al11": 1.13}, "mean_basin_volumes_Å3": {"U": 22.7, "Co": 29.1, "Al": 10.0}}, "structure": {"cell": {"a": 17.451, "b": 11.938, "c": 8.115, "beta": 103.97}, "sites": [["U", "4i", 0.2203, 0, 0.2258], ["U", "4i", 0.2207, 0, 0.7461], ["Co", "4i", 0.0603, 0, 0.4051], ["Co", "4i", 0.0617, 0, 0.9059], ["Co", "8j", 0.1157, 0.3016, 0.6704], ["Co", "8j", 0.1206, 0.3002, 0.1883], ["Al", "4g", 0, 0.331, 0], ["Al", "4i", 0.4119, 0, 0.814], ["Al", "4i", 0.4191, 0, 0.3617], ["Al", "8j", 0.027, 0.3256, 0.3633], ["Al", "8j", 0.0522, 0.1175, 0.155], ["Al", "8j", 0.0543, 0.1168, 0.6479], ["Al", "8j", 0.1378, 0.1744, 0.9445], ["Al", "8j", 0.1482, 0.1659, 0.4483], ["Al", "8j", 0.1641, 0.3871, 0.9521], ["Al", "8j", 0.1825, 0.3835, 0.4657], ["Al", "8j", 0.2478, 0.2506, 0.7626]], "relaxed_in": "r²SCAN", "starting_structure": "a measured one from the Crystallography Open Database"}, "ground_state": {"method": "r²SCAN", "program": "our DFT code", "energy_above_hull_meV_per_atom": 0, "magnetic_order": "antiferromagnetic"}, "notes_on_the_results": {"notes": ["The remaining notes are on the crystal's structure and ground state.", "The ground state's moments on uranium are the spins alone, without the orbital moments that spin–orbit coupling brings. The real moments on uranium, and their order, may be quite different, and in many such metals they vanish."]}, "run_times": {"this_property": ["Our DFT code, r²SCAN single point with Bader charges, with its SCF unconverged (108 atoms, 72 k-points, spin-polarised): 36 min on 32 vCPUs (AMD EPYC).", "Our DFT code, r²SCAN single point with Bader charges, out of memory (108 atoms, 72 k-points, spin-polarised): 3 s on 32 vCPUs (AMD EPYC).", "Our DFT code, r²SCAN single point with Bader charges (108 atoms, 72 k-points, spin-polarised): 41 min on 32 vCPUs (AMD EPYC).", "Together these used 41 vCPU-hours."]}}